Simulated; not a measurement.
{"formula": "NaYGeO4", "space_group": "Pnma", "property": "relaxed structure and formation energy", "method": {"name": "r²SCAN", "program": "dft", "known_error": "On oxides and halides in our tests, it missed measured formation enthalpies by 0.07 eV per atom and volumes by 1% on average. Its competing phases and elements may have used any of our builds. Put on one zero, their energies agreed within 0.13 meV per atom in nine of ten, but about one magnetic run in fifty ended in another state."}, "notes": ["A learned potential took the relaxation's first steps, and DFT finished it. No distortion of lower symmetry was looked for, except any that an order of spins or orbitals brings, so the crystal may be unstable against one.", "The hull is built from a list of measured and predicted phases of these elements, in the same method. Most of those were relaxed by a learned potential and then loosely by DFT, which in a few left the potential's cell as it was.", "In our tests the cohesive energies of 22 transition metals missed by 0.4 eV per atom on average, and a compound carries its elements' errors in proportion.", "A label such as O1 counts that element's sites, in the structure's order.", "The formation energy is relative to bcc Na, hcp Y (ferromagnetic in r²SCAN, unlike the real metal; the moments lower that metal by about 40 meV per Y atom), diamond Ge and O₂ molecules.", "Our list of phases has no other structure of this formula, so none was compared.", "The gap in r²SCAN is typically 20 to 30% too narrow, by our tests."], "values": {"formation_energy_eV_per_atom": -2.689, "energy_above_hull_meV_per_atom": 0, "cohesive_energy_eV_per_atom": 5.61, "band_gap_eV": 4.42, "gap_is_direct": false, "least_direct_gap_eV": 4.58, "density_g_per_cm3": 4.27, "volume_Å3_per_atom": 13.82, "magnetic_order": "none", "dimensions_of_bonding": 3, "is_polar": false, "nearest_neighbours_Å": {"Ge–O": 1.73, "Y–O": 2.21, "Na–O": 2.37}, "neighbours": {"Na": "6 O (2 at 2.37, 2 at 2.40 and 2 at 2.51 Å) [NaO₆ octahedron, angles 71 to 109°]", "Y": "6 O at 2.21 to 2.35 Å [YO₆ octahedron, angles 69 to 113°]", "Ge": "4 O (1 at 1.73, 1 at 1.74 and 2 at 1.79 Å) [GeO₄ tetrahedron, angles 97 to 116°]", "O1": "1 Ge at 1.74 Å, 1 Y at 2.21 Å and 2 Na at 2.40 Å", "O2": "1 Ge at 1.73 Å, 1 Y at 2.27 Å and 2 Na at 2.37 Å", "O3": "1 Ge at 1.79 Å, 2 Y at 2.26 and 2.35 Å and 1 Na at 2.51 Å"}, "shortest_distances_of_other_pairs_Å": {"Na–Ge": 3.04, "Y–Ge": 3.11, "Na–Na": 3.22, "Na–Y": 3.55, "Ge–Ge": 3.95}, "lowest_mixture_of_other_formulas": [{"formula": "Y2GeO5", "space_group": "C2/c", "share_of_atoms": 0.571, "formation_energy_eV_per_atom": -3.176, "structure_is_from": "the Materials Project"}, {"formula": "Na2GeO3", "space_group": "Cmc2_1", "share_of_atoms": 0.429, "formation_energy_eV_per_atom": -1.948, "structure_is_from": "the Materials Project"}], "energy_above_that_mixture_meV_per_atom": -39}, "measured": ["Measured on NaYGeO4 (γ-Ca2SiO4 type, Pna21): density 4.15 g/cm³ (single crystal, X-ray density, X-ray diffraction)."], "structure": {"cell": {"a": 11.407, "b": 6.445, "c": 5.262}, "sites": [["Na", "4a", 0, 0, 0], ["Y", "4c", 0.2226, 0.25, 0.4979], ["Ge", "4c", 0.4037, 0.25, 0.0569], ["O", "4c", 0.0461, 0.25, 0.3226], ["O", "4c", 0.3906, 0.25, 0.7297], ["O", "8d", 0.1726, 0.5423, 0.7098]], "relaxed_in": "r²SCAN", "before_relaxation": {"source": "a calculated one from the Materials Project", "space_group": "Pnma", "cell": {"a": 11.532, "b": 6.527, "c": 5.335}, "sites": [["Na", "4a", 0, 0, 0], ["Y", "4c", 0.2223, 0.25, 0.4961], ["Ge", "4c", 0.4027, 0.25, 0.0543], ["O", "4c", 0.0453, 0.25, 0.3258], ["O", "4c", 0.3895, 0.25, 0.728], ["O", "8d", 0.1739, 0.5428, 0.7077]]}}, "notes_on_the_results": {"notes": ["Through its 6 O, Na shares edges with 2 Na, 2 Y and 2 Ge, and corners with 4 Y and 2 Ge. Through its 6 O, Y shares edges with 2 Na and 1 Ge, and corners with 4 Na, 4 Y (Y–O–Y 132°) and 4 Ge. Through its 4 O, Ge shares edges with 2 Na and 1 Y, and corners with 2 Na and 4 Y.", "The relaxed crystal is itself among the listed phases, one from the Materials Project, and the Materials Project or the COD lists a sample in its space group.", "No moments survive from a start with parallel spins.", "The band gap is indirect, from the zone-boundary point k = (0.5, 0, 0.5) to Γ. The least direct gap lies at Γ. Here k is in the reciprocal axes of the conventional cell."]}, "run_times": {"relaxation_and_ground_state": ["r²SCAN single point (28 atoms, 24 k-points, spin-polarised): 26 s on 4 vCPUs (AMD EPYC).", "r²SCAN single point (28 atoms, 108 k-points): 10 s on 16 vCPUs (AMD EPYC).", "r²SCAN relaxation (28 atoms, 24 k-points, 5 steps): 9 s on 16 vCPUs (AMD EPYC).", "r²SCAN single point with band energies (28 atoms, 24 k-points, bands at 55 k-points): 13 s on 16 vCPUs (AMD EPYC).", "r²SCAN single point with band energies (28 atoms, 24 k-points, bands at 15 k-points): 20 s on 4 vCPUs (AMD EPYC).", "Together these used 12 vCPU-minutes."]}}